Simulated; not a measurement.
{"series": "Ions by the loss of AsH3 from Ga(AsH3)X2, in the gas", "what_changes": "the ligand X", "about": "These values are gathered from the members' own records, and the series may have further members that aren't given here. A pair of members is compared in the methods that have both. The methods disagree on it if two put it in opposite orders, each by more than any stated margin, and it's otherwise too close to tell if one is within that margin. Signs are counted likewise. A percentage is null where the mean size is within the margin. Agreement between methods doesn't show that they're right.", "quantities": [{"quantity": "the threshold at 0 K of dissociative ionisation, in eV", "methods_and_checks": ["A threshold is the least energy that an electron has to bring for the parts at rest, with no barrier or resonance calculated, and a negative one means that the step gives out energy. Single points in PySCF, in a triple-zeta basis with diffuse functions (quadruple zeta for CCSD(T)), on ωB97X-D3(BJ) structures, with a shared spin–orbit shift and, unless the value is vertical, zero-point energy. A member may never have been made. Each ion has the lowest form that any start reached. Other isomers weren't searched for, and may lie lower. The check that follows covers only the members that are marked as within it. On 16 measured thresholds of dissociative ionisation (of halomethanes, three hydrides and three carbonyls), ωB97M-V is off by a mean of 0.25 eV (2.1%), which passes the limit of 3% that was set beforehand, as do its trends."], "members": [{"member": "e⁻ + GaH2(AsH3) → GaH2⁺ + AsH3 + 2 e⁻ (X = H)", "ωB97M-V": 7.24, "PBE0-D3(BJ)": 7.46, "r²SCAN-D4": 7.6, "B2GP-PLYP-D3(BJ)": 7.35, "CCSD(T)": 7.34}, {"member": "e⁻ + GaMe2(AsH3) → GaMe2⁺ + AsH3 + 2 e⁻ (X = Me)", "ωB97M-V": 6.04, "PBE0-D3(BJ)": 6.18, "r²SCAN-D4": 6.28, "B2GP-PLYP-D3(BJ)": 6.12, "CCSD(T)": 6.16}, {"member": "e⁻ + GaCl2(AsH3) → GaCl2⁺ + AsH3 + 2 e⁻ (X = Cl)", "ωB97M-V": 8.44, "PBE0-D3(BJ)": 8.58, "r²SCAN-D4": 8.66, "B2GP-PLYP-D3(BJ)": 8.52, "CCSD(T)": 8.45}], "agreement": {"margin": 0.05, "all methods": {"on_each_member's_sign": {"agree": 3, "disagree": 0}, "on_each_pair's_order": {"agree": 3, "disagree": 0}}, "PBE0-D3(BJ) against ωB97M-V": {"on_each_member's_sign": {"agree": 3, "disagree": 0}, "on_each_pair's_order": {"agree": 3, "disagree": 0}, "mean_difference": 0.167, "mean_absolute_difference_as_percent_of_the_mean_size": 2.3, "mean_absolute_difference_in_changes_between_members_as_percent_of_their_mean_size": 3.3}, "r²SCAN-D4 against ωB97M-V": {"on_each_member's_sign": {"agree": 3, "disagree": 0}, "on_each_pair's_order": {"agree": 3, "disagree": 0}, "mean_difference": 0.273, "mean_absolute_difference_as_percent_of_the_mean_size": 3.8, "mean_absolute_difference_in_changes_between_members_as_percent_of_their_mean_size": 5.8}, "B2GP-PLYP-D3(BJ) against ωB97M-V": {"on_each_member's_sign": {"agree": 3, "disagree": 0}, "on_each_pair's_order": {"agree": 3, "disagree": 0}, "mean_difference": 0.09, "mean_absolute_difference_as_percent_of_the_mean_size": 1.2, "mean_absolute_difference_in_changes_between_members_as_percent_of_their_mean_size": 1.2}, "CCSD(T) against ωB97M-V": {"on_each_member's_sign": {"agree": 3, "disagree": 0}, "on_each_pair's_order": {"agree": 3, "disagree": 0}, "mean_difference": 0.0767, "mean_absolute_difference_as_percent_of_the_mean_size": 1.1, "mean_absolute_difference_in_changes_between_members_as_percent_of_their_mean_size": 4.6}}}, {"quantity": "the threshold at 0 K of dissociative attachment, with the electron on what remains, in eV", "methods_and_checks": ["A threshold is the least energy that an electron has to bring for the parts at rest, with no barrier or resonance calculated, and a negative one means that the step gives out energy. Single points in PySCF, in a triple-zeta basis with diffuse functions (quadruple zeta for CCSD(T)), on ωB97X-D3(BJ) structures, with a shared spin–orbit shift and, unless the value is vertical, zero-point energy. A member may never have been made. Each ion has the lowest form that any start reached. Other isomers weren't searched for, and may lie lower. Thresholds of attachment aren't checked against measurements."], "members": [{"member": "e⁻ + GaH2(AsH3) → GaH2⁻ + AsH3 (X = H)", "ωB97M-V": -0.9, "PBE0-D3(BJ)": -0.7, "r²SCAN-D4": -0.66, "B2GP-PLYP-D3(BJ)": -0.68, "CCSD(T)": -0.85}, {"member": "e⁻ + GaMe2(AsH3) → GaMe2⁻ + AsH3 (X = Me)", "ωB97M-V": -0.83, "PBE0-D3(BJ)": -0.62, "r²SCAN-D4": -0.61, "B2GP-PLYP-D3(BJ)": -0.68, "CCSD(T)": -0.85}, {"member": "e⁻ + GaCl2(AsH3) → GaCl2⁻ + AsH3 (X = Cl)", "ωB97M-V": -2.8, "PBE0-D3(BJ)": -2.57, "r²SCAN-D4": -2.55, "B2GP-PLYP-D3(BJ)": -2.62, "CCSD(T)": -2.77}], "agreement": {"margin": 0.05, "all methods": {"on_each_member's_sign": {"agree": 3, "disagree": 0}, "on_each_pair's_order": {"agree": 2, "disagree": 0, "too_close_to_tell": 1}}, "PBE0-D3(BJ) against ωB97M-V": {"on_each_member's_sign": {"agree": 3, "disagree": 0}, "on_each_pair's_order": {"agree": 3, "disagree": 0}, "mean_difference": 0.213, "mean_absolute_difference_as_percent_of_the_mean_size": 14.1, "mean_absolute_difference_in_changes_between_members_as_percent_of_their_mean_size": 1.5}, "r²SCAN-D4 against ωB97M-V": {"on_each_member's_sign": {"agree": 3, "disagree": 0}, "on_each_pair's_order": {"agree": 2, "disagree": 0, "too_close_to_tell": 1}, "mean_difference": 0.237, "mean_absolute_difference_as_percent_of_the_mean_size": 15.7, "mean_absolute_difference_in_changes_between_members_as_percent_of_their_mean_size": 1.5}, "B2GP-PLYP-D3(BJ) against ωB97M-V": {"on_each_member's_sign": {"agree": 3, "disagree": 0}, "on_each_pair's_order": {"agree": 2, "disagree": 0, "too_close_to_tell": 1}, "mean_difference": 0.183, "mean_absolute_difference_as_percent_of_the_mean_size": 12.1, "mean_absolute_difference_in_changes_between_members_as_percent_of_their_mean_size": 3.6}, "CCSD(T) against ωB97M-V": {"on_each_member's_sign": {"agree": 3, "disagree": 0}, "on_each_pair's_order": {"agree": 2, "disagree": 0, "too_close_to_tell": 1}, "mean_difference": 0.02, "mean_absolute_difference_as_percent_of_the_mean_size": 2.2, "mean_absolute_difference_in_changes_between_members_as_percent_of_their_mean_size": 3.6}}}]}